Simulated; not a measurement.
{"formula": "Hf3Ti7Ga3Sb3", "space_group": "P-62m", "property": "orbital make-up of the electronic states", "method": {"name": "r²SCAN, with Löwdin's projections of the states", "program": "our DFT code", "known_error": "In our tests on 61 crystals, our DFT code and VASP agreed within 0.05 eV on a centre and 1 point on a share nine times in ten, but another choice of orbitals often changes a share by 10 to 60% of itself, and typically moves a centre by 0.1 eV, or by 0.3 for an early metal's d and 0.7 for a metal's p."}, "notes": ["Our DFT code projects the states on free atoms' orbitals, made orthogonal by Löwdin's method, and our own script averages over energy, so counts and shares are approximate.", "A shell's centre is the mean energy of the middle 80% of its filled states, over all its element's atoms, and its marks are the means around their 10% and 90% points. Its count includes its share of the bonds, so a formally empty shell has one too.", "Energies are from the Fermi level, and states are counted down to −17 eV. A shell may have gaps between its marks, so its centre is a mean and needn't be a level. Weight in a distant band can pull a mark far out, and the centre too.", "Densities of states are of both spins, and are converged to about 5%, except beside narrow peaks and in dips. Those at the Fermi level are averaged over about 0.1 eV, so beside a steep edge they take in its tail.", "The rest of the states lies in shells that aren't named, such as most elements' outer s, or in no orbital, as between the atoms. Most metals' empty p shells aren't projected on, so their neighbours' counts and shares take in part of that weight.", "These states are calculated without spin–orbit coupling, which would split Hf 5d and Sb 5p."], "structure": {"cell": {"a": 7.964, "c": 5.349}, "sites": [["Hf", "3f", 0.2345, 0, 0], ["Ti", "3g", 0.7423, 0, 0.5], ["Ti", "4h", "1/3", "2/3", 0.2604], ["Ga", "3g", 0.3849, 0, 0.5], ["Sb", "3f", 0.5948, 0, 0]], "relaxed_in": "r²SCAN", "starting_structure": "a calculated one, made by putting other elements into a structure from the Materials Project or the Crystallography Open Database and relaxing it with the learned potential PET-OMat"}, "values": {"filled_shells": {"Hf 5d": {"electrons_per_atom": 3.2, "centre_eV": -2.13, "lower_mark_eV": -6.2, "upper_mark_eV": -0.5}, "Ti 3d": {"electrons_per_atom": 2.9, "centre_eV": -1.41, "lower_mark_eV": -4.5, "upper_mark_eV": -0.3}, "Ga 4s": {"electrons_per_atom": 1.2, "centre_eV": -6.66, "lower_mark_eV": -8.0, "upper_mark_eV": -3.6}, "Ga 4p": {"electrons_per_atom": 2.7, "centre_eV": -2.37, "lower_mark_eV": -6.0, "upper_mark_eV": -1.0}, "Sb 5s": {"electrons_per_atom": 1.4, "centre_eV": -10.7, "lower_mark_eV": -11.5, "upper_mark_eV": -6.9}, "Sb 5p": {"electrons_per_atom": 3.6, "centre_eV": -4.09, "lower_mark_eV": -6.3, "upper_mark_eV": -2.0}}, "states_at_the_fermi_level_per_eV_per_atom": 0.52, "mean_states_per_eV_per_atom_in_ranges_from_the_fermi_level": {"−1.5 to 0 eV": 0.91, "−0.3 to 0 eV": 0.54, "0 to 0.3 eV": 0.73, "0 to 1.5 eV": 0.78}, "shares_at_the_fermi_level_percent": {"Ti 3d": 72, "Hf 5d": 19, "Ga 4p": 3, "Sb 5p": 2, "the rest": 5}, "states_at_the_fermi_level_per_eV_per_atom_of_its_element": {"Hf 5d": 0.51, "Ti 3d": 0.85, "Ga 4s": 0.004, "Ga 4p": 0.07, "Sb 5s": 0.003, "Sb 5p": 0.049}}, "ground_state": {"method": "r²SCAN", "program": "our DFT code", "energy_above_hull_meV_per_atom": 45, "magnetic_order": "none"}, "notes_on_the_results": {"notes": ["Within 1.5 eV of the Fermi level the density of states, per eV and atom and averaged over about 0.1 eV, is highest (1.19) at −1.40 eV. It stays above half of that from −1.98 to −0.23 eV, which reaches beyond those 1.5 eV. Within 1.5 eV of the Fermi level it is lowest (0.46) at +0.75 eV."]}, "run_times": {"this_property": ["Our DFT code, r²SCAN single point with density of states (16 atoms, 175 k-points, 1,200-point k-mesh for the density of states): 62 s on 16 vCPUs (AMD EPYC)."]}}